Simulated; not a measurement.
{"formula": "IrGe", "space_group": "Pnma", "property": "the formation energy and the cohesive energy", "method": {"name": "the RPA on formation and cohesion, starting from the crystal as relaxed in r²SCAN", "program": "VASP 6.6.1", "as_run": ["VASP calculated the energy by the RPA, with exact exchange, on r²SCAN's orbitals, for the structure that r²SCAN relaxed, and moved no atom."], "by_quantity": ["formation energy, cohesive energy: RPA"], "in_general": "Exact exchange plus correlation in the random-phase approximation (RPA), on r²SCAN's orbitals, for the relaxed crystal, its elements and most free atoms, without vibrations. It takes metals and magnets. In our tests it missed 41 measured formation enthalpies by 0.05 eV per atom on average, and r²SCAN by 0.07. Twelve light insulators' cohesive energies were 0.1 to 0.4 eV per atom below the measurements in Goldzak et al. (2022). VASP gives the exchange and correlation energies. In a second check, our DFT code repeats them for the crystal and most elements, but no free atom. Our own scripts combine and extrapolate runs with several cutoffs, k-meshes, boxes and frozen cores.", "caveats": ["The error is judged from the changes with the k-mesh and from tests against a second program. The cohesive energy's error also has an allowance for the free atoms, which is largest, and partly a guess, for an open d shell. Both errors leave out the RPA's own error.", "The RPA's orbitals, r²SCAN's and not PBEsol's, were chosen here partly because they matched measured energies and volumes slightly better, in tests that may have included this crystal."]}, "notes": ["VASP calculated the energy by the RPA, with exact exchange, on r²SCAN's orbitals, for the structure that r²SCAN relaxed, and moved no atom.", "The exact exchange has a correction for the frozen outer core of Ge, from separate runs with and without those shells in the valence.", "The error is judged from the changes with the k-mesh and from tests against a second program. The cohesive energy's error also has an allowance for the free atoms, which is largest, and partly a guess, for an open d shell. Both errors leave out the RPA's own error. Between two forms of one formula the elements cancel, which usually leaves an error of 0.01 to 0.025 eV per atom. The calculations went as far as 54 k-points for IrGe, with reduced cutoffs on the finest mesh."], "values": {"formation_energy_by_the_RPA_in_eV_per_atom": -0.32, "cohesive_energy_by_the_RPA_in_eV_per_atom": 5.87}, "structure": {"cell": {"a": 5.569, "b": 3.577, "c": 6.278}, "sites": [["Ir", "4c", 0.0013, 0.25, 0.2094], ["Ge", "4c", 0.1935, 0.25, 0.5785]], "relaxed_in": "r²SCAN", "starting_structure": "a measured one from the Crystallography Open Database"}, "notes_on_the_results": {"notes": ["Formation energy by the RPA: −0.32 ± 0.03 eV per atom, from fcc Ir (space group Fm-3m) and Ge (space group Fd-3m), whose energies were found beforehand. Solid Ir and Ge are as r²SCAN+rVV10 relaxed them.", "r²SCAN itself gives a formation energy of −0.335 eV per atom.", "Cohesive energy by the RPA: 5.87 ± 0.14 eV per atom, from free atoms, without zero-point motion. For comparison, it gives 7.2 ± 0.3 for fcc Ir and 3.87 for Ge, in eV per atom.", "r²SCAN itself gives a cohesive energy of 5.84 eV per atom. All of these leave out spin–orbit coupling, which lowers a free atom of Ir, whose shell is open. That alone would make a measured cohesive energy lower, by up to about 0.43 eV per atom."], "on_the_method": {"uncertainty_of_the_calculation": {"formation energy": "0.03 eV per atom", "cohesive energy": "0.14 eV per atom"}}}, "run_times": {"this_calculation": ["Choice of k-meshes: 1 s on 4 vCPUs (AMD EPYC).", "VASP, r²SCAN ground state (8 atoms, 2,592 k-points): 9.8 min on 16 vCPUs (Intel Xeon).", "VASP, RPA@r²SCAN total energy with its ground state (8 atoms, 12 k-points, 460 eV cutoff, all bands, 307 eV response cutoff): 39 min on 32 vCPUs (AMD EPYC).", "VASP, EXX@r²SCAN energy with its ground state, 2 runs (8 atoms, 12 k-points): 50 s to 1.9 min each on 16 vCPUs.", "VASP, RPA@r²SCAN total energy at reduced cutoffs with its ground state (8 atoms, 12 k-points, 380 eV cutoff, bands to 220 eV, 150 eV response cutoff): 6.7 min on 16 vCPUs (Intel Xeon).", "VASP, RPA@r²SCAN total energy at reduced cutoffs with its ground state, 2 runs (8 atoms, 380 eV cutoff, bands to 220 eV, 150 eV response cutoff): 6.1 min (24 k-points) and 28 min (54 k-points) on 32 vCPUs.", "Together these used 44 vCPU-hours."]}}